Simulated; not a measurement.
{"formula": "Li5MoO5", "space_group": "C2/m", "property": "band gap", "method": {"name": "HSE06, without phonons or spin–orbit coupling", "program": "dft", "known_error": "In our one test on a magnet of a 4d or 5d metal HSE06's gap was about 2 eV wider than the measured one, and in 44 magnetic insulators of 3d metals it missed by 0.7 eV on average."}, "notes": ["Whether the gap is direct is judged in the zone of the magnetic cell, which is twice as large as the crystal's primitive cell and folds its bands.", "An atomic sphere holds only a third to three quarters of a 4d or 5d ion's spin.", "The remaining notes are on the crystal's structure and ground state.", "The gap in r²SCAN+U may be too narrow, but a U on Mo or W can also open a gap in a crystal that is really a metal.", "r²SCAN+U can choose the wrong magnetic order, or give one to a crystal that really has none.", "A U can give moments to a compound with one d electron that really has none, as it does the metal SrVO₃, and VO₂, whose ions really pair."], "caution": "Some of these results are doubtful; see the notes after them.", "values": {"band_gap_eV": 1.49, "gap_type": "indirect", "least_direct_gap_eV": 1.67, "sizes_of_the_largest_moments_within_atomic_spheres_μB": {"Mo": 0.48}}, "structure": {"cell": {"a": 9.67, "b": 4.002, "c": 5.769, "beta": 110.9}, "sites": [["Li", "2a", 0, 0, 0], ["Li", "4i", 0.2892, 0, 0.1659], ["Li", "4i", 0.3148, 0, 0.6341], ["Mo", "2c", 0, 0, 0.5], ["O", "2d", 0, 0.5, 0.5], ["O", "4i", 0.1455, 0, 0.3217], ["O", "4i", 0.1575, 0, 0.8127]], "relaxed_in": "r²SCAN+U (U = 2.7 eV on Mo)", "starting_structure": "a calculated one from the Alexandria database"}, "ground_state": {"method": "r²SCAN+U", "program": "dft", "energy_above_hull_meV_per_atom": 7, "band_gap_eV": 1.24, "magnetic_order": "antiferromagnetic"}, "notes_on_the_results": {"notes": ["HSE06 can hold up moments and open a false gap in a compound of a 4d or 5d metal that is really a metal, as many ruthenates and molybdates are.", "The remaining notes are on the crystal's structure and ground state.", "Against the structure on which the magnetic orders were first compared, the lowest one's relaxation strains the crystal by up to 2.1% and shifts atoms by up to 0.06 Å."]}, "run_times": {"this_property": ["HSE06 single point with band energies, 2 runs (22 atoms, 48 k-points, bands at 6 k-points, spin-polarised): 27 to 28 s each on 16 vCPUs (AMD EPYC).", "PBEsol+U single point, 2 runs (22 atoms, 12 k-points, spin-polarised): 4 to 8 s each on 4 vCPUs.", "PBEsol+U search for the lowest filling of the orbitals (22 atoms, 12 k-points, spin-polarised, light settings): 34 s on 4 vCPUs (Intel Xeon).", "Together these used 18 vCPU-minutes."]}}